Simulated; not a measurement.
{"formula": "Li2RuF6", "space_group": "P4_2/mnm", "property": "orbital make-up of the electronic states", "method": {"name": "r²SCAN, with Löwdin's projections of the states", "program": "our DFT code", "known_error": "In our tests on 61 crystals, our DFT code and VASP agreed within 0.05 eV on a centre and 1 point on a share nine times in ten, but another choice of orbitals often changes a share by 10 to 60% of itself, and typically moves a centre by 0.1 eV, or by 0.3 for an early metal's d and 0.7 for a metal's p."}, "notes": ["Our DFT code projects the states on free atoms' orbitals, made orthogonal by Löwdin's method, and our own script averages over energy, so counts and shares are approximate.", "A shell's centre is the mean energy of the middle 80% of its filled states, over all its element's atoms, and its marks are the means around their 10% and 90% points. Its count includes its share of the bonds, so a formally empty shell has one too.", "What a shell has below the lowest energy that is counted, as in the 2s bands of N, O and F, is left out, so its count can be short.", "Energies are from the valence-band top, and states are counted down to −12 eV. A shell may have gaps between its marks, so its centre is a mean and needn't be a level. Weight in a distant band can pull a mark far out, and the centre too.", "The shares of the highest filled and the lowest empty state are means over any states that are degenerate with them. Those within 0.3 eV can differ, since a flatter band nearby can outweigh that state.", "The rest of the states lies in shells that aren't named, such as most elements' outer s, or in no orbital, as between the atoms. Most metals' empty p shells aren't projected on, so their neighbours' counts and shares take in part of that weight.", "The remaining notes are on the crystal's structure and ground state.", "r²SCAN can choose the wrong magnetic order, or give one to a crystal that really has none."], "caution": "The crystal's structure or ground state is in some doubt; see the notes after the results.", "structure": {"cell": {"a": 4.601, "c": 9.136}, "sites": [["Li", "4e", 0, 0, 0.3317], ["Ru", "2a", 0, 0, 0], ["F", "4f", 0.2907, 0.2907, 0], ["F", "8j", 0.3039, 0.3039, 0.3392]], "relaxed_in": "r²SCAN", "starting_structure": "a calculated one from the Materials Project"}, "values": {"filled_shells": {"Ru 4d": {"electrons_per_atom": 5.6, "centre_eV": -3.92, "lower_mark_eV": -7.2, "upper_mark_eV": -0.2}, "F 2p": {"electrons_per_atom": 5.6, "centre_eV": -4.75, "lower_mark_eV": -6.7, "upper_mark_eV": -3.3}}, "shares_within_0.3_eV_of_the_valence_band_top_percent": {"Ru 4d": 74, "F 2p": 24, "the rest": 2}, "shares_within_0.3_eV_of_the_conduction_band_bottom_percent": {"Ru 4d": 75, "F 2p": 23, "the rest": 2}, "shares_of_the_highest_filled_state_percent": {"Ru 4d": 73, "F 2p": 24, "the rest": 2}, "shares_of_the_lowest_empty_state_percent": {"Ru 4d": 76, "F 2p": 21, "the rest": 2}}, "ground_state": {"method": "r²SCAN", "program": "our DFT code", "energy_above_hull_meV_per_atom": 0, "magnetic_order": "antiferromagnetic"}, "notes_on_the_results": {"notes": ["The remaining notes are on the crystal's structure and ground state.", "Without a U, the gap in r²SCAN of a compound with moments on an open d shell can be several times too narrow.", "The ground state leaves out spin–orbit coupling, which is strong on Ru, and can change or remove the moments, and with them the order and any gap."]}, "run_times": {"this_property": ["Our DFT code, r²SCAN single point with density of states (36 atoms, 100 k-points, 486-point k-mesh for the density of states, spin-polarised): 57 s on 16 vCPUs (AMD EPYC)."]}}